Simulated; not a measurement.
{"formula": "KZn4(BO3)3", "space_group": "P2/c", "property": "relaxed structure and ground state", "method": {"name": "LDA", "program": "dft", "in_general": "The crystal is relaxed with density functional theory in a plane-wave PAW code, using LDA, the local density approximation, with spin. DFT starts from a learned potential's guess (PET-MAD or PET-OMat) where that lies near the starting structure, and from the starting structure too where the guess goes far. A few collinear magnetic orders are tried wherever a moment survives, and the relaxation keeps the starting symmetry unless such an order lowers it. All this is at 0 K, for perfectly ordered crystals, without zero-point energy, spin–orbit coupling, a Hubbard U or long-range dispersion forces.", "caveats": ["Its PAW files were made for PBE, and in tests two programs' LDA formation energies typically differed by 0.01 eV per atom, and by 0.02 in oxides."]}, "structure": {"cell": {"a": 6.819, "b": 4.941, "c": 12.226, "beta": 92.6}, "sites": [["K", "2e", 0, 0.1977, 0.25], ["Zn", "4g", 0.2089, 0.3403, 0.5594], ["Zn", "4g", 0.4861, 0.1508, 0.1222], ["B", "2f", 0.5, 0.6542, 0.25], ["B", "4g", 0.1844, 0.146, 0.9484], ["O", "2f", 0.5, 0.3767, 0.25], ["O", "4g", 0.0333, 0.2416, 0.8863], ["O", "4g", 0.2565, 0.1147, 0.4312], ["O", "4g", 0.2731, 0.2925, 0.0333], ["O", "4g", 0.4089, 0.2079, 0.6653]], "relaxed_in": "LDA", "starting_structure": "a measured one from the Crystallography Open Database", "before_relaxation": {"space_group": "P2/c", "cell": {"a": 6.882, "b": 4.994, "c": 12.575, "beta": 92.95}, "sites": [["K", "2e", 0, 0.2044, 0.25], ["Zn", "4g", 0.2083, 0.3351, 0.5602], ["Zn", "4g", 0.4894, 0.1532, 0.1239], ["B", "2f", 0.5, 0.6592, 0.25], ["B", "4g", 0.1901, 0.1554, 0.9513], ["O", "2f", 0.5, 0.3815, 0.25], ["O", "4g", 0.0417, 0.2567, 0.8897], ["O", "4g", 0.2575, 0.1056, 0.4347], ["O", "4g", 0.2755, 0.2961, 0.035], ["O", "4g", 0.4067, 0.204, 0.668]]}}, "values": {"volume_Å3_per_atom": 12.1, "density_g_per_cm3": 3.85, "formation_energy_eV_per_atom": -2.192, "band_gap_eV": 2.98, "least_direct_gap_eV": 2.99, "magnetic_order": "none"}, "measured": ["Measured at an unlisted temperature: a = 6.882 Å, b = 4.994 Å, c = 12.575 Å and β = 92.95° (Chen et al., Solid State Sciences, 2004; COD 1510922). The relaxed volume is 4.7% smaller. In the measured cell, the relaxed fractional coordinates put every atom within 0.11 Å of its measured place."], "notes_on_the_results": {"notes": ["Relaxed KZn₄(BO₃)₃: space group P2/c, 34 atoms in the primitive cell, 12.10 Å³ per atom, 3.85 g/cm³", "Neighbours: K has 12 O (4 at 2.74 to 2.79 and 8 at 3.24 to 3.62 Å) [2 more O at 4.21 Å]. Zn1 and Zn2 have 4 O at 1.87 to 1.96 Å [ZnO₄ tetrahedron, angles 102 to 122°]. B1 and B2 have 3 O at 1.34 to 1.40 Å. O1 has 1 B at 1.37 Å, 2 Zn at 1.92 Å and 2 K at 3.52 Å. O2 has 1 B at 1.34 Å, 1 Zn at 1.87 Å (B–O–Zn 124°) and 2 K at 2.74 and 3.24 Å. O3 has 1 B at 1.40 Å, 2 Zn at 1.91 and 1.96 Å and 1 K at 2.79 Å. O4 has 1 B at 1.38 Å, 2 Zn at 1.90 and 1.91 Å and 1 K at 3.34 Å. O5 has 1 B at 1.37 Å and 2 Zn at 1.93 and 1.95 Å. The shortest Zn–Zn distance is 3.12 Å, K–B 3.17 Å and K–Zn 3.60 Å.", "Formation energy: −2.192 eV per atom, from bcc K (space group Im-3m), hcp Zn (space group P6_3/mmc), α-rhombohedral B (space group R-3m) and O₂ molecules.", "Magnetism: no moments survive from a start with parallel spins.", "Band gap (LDA): 2.98 eV, indirect, from the zone-boundary point k = (0.5, 0.5, 0) to Γ. The least direct gap is 2.99 eV, at Γ. Here k is in the reciprocal axes of the conventional cell."]}, "run_times": {"this_calculation": ["The learned potential PET-MAD, first guess at the structure, which DFT may not use (34 atoms): 19 s on 4 vCPUs (Intel Xeon).", "LDA single point (34 atoms, 24 k-points, spin-polarised): 17 s on 4 vCPUs (AMD EPYC).", "LDA single point (34 atoms, 96 k-points): 6 s on 16 vCPUs (AMD EPYC).", "LDA relaxation (34 atoms, 24 k-points, 7 steps): 6 s on 16 vCPUs (AMD EPYC).", "LDA single point with band energies (34 atoms, 24 k-points, bands at 77 k-points): 9 s on 16 vCPUs (AMD EPYC).", "LDA single point with band energies (34 atoms, 24 k-points, bands at 15 k-points): 11 s on 4 vCPUs (AMD EPYC).", "Together these used 8.7 vCPU-minutes."]}}